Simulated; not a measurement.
{"title": "On HfF₄(100), one Hf atom takes 1 acnac in exchange for the surface's halide", "sort": "ligand exchange", "process": "A model of a step in thermal atomic layer etching. Materials and reagents are varied systematically, so this pair needn't be a known or workable etch.", "surface": "HfF₄(100). The reacting atom is one of the top Hf atoms, chosen for its low coordination. It starts with 6 F as neighbours, of which 1 F is terminal.", "notation": "Each energy is that of its equation's right side less the left, so it's negative where energy is released. What isn't in square brackets is a gas. acnac is 4-iminopent-2-en-2-olate.", "series": [{"series": "On fluorides and fluorinated surfaces, a metal atom takes 1 acnac in exchange for the surface's halide", "what_changes": "the surface", "here": "HfF₄(100)"}, {"series": "On HfF₄(100), one Hf atom takes 1 of an anionic ligand in exchange for the surface's halide", "what_changes": "the ligand", "here": "acnac"}, {"series": "On HfF₄(100), one Hf atom takes one acnac after another", "what_changes": "their number", "here": 1}], "method": {"slab": "The slab was cut from the crystal, at r²SCAN+rVV10's lattice, as a stoichiometric and nonpolar one whose ending the learned potential PET-MAD chose. Both its sides were relaxed in r²SCAN+rVV10 before its lowest atoms were held. For this record DFT relaxed all but the 54 held atoms of the slab's 160 (Hf₃₂F₁₂₈), in a periodic cell of 12.51 by 12.51 Å at 104° (1.52 nm²) that is 32.5 Å high.", "dft": "Plane-wave PAW DFT in our DFT code, with a cutoff of 570 eV (around which the plane waves fade out), the Γ point alone, Gaussian smearing of 0.02 eV and a dipole correction. Each gas is one molecule in a box, at the same cutoff. Structures were converged on r²SCAN+rVV10's own forces, to 0.03 eV/Å unless a doubt says otherwise, by our optimiser, in which a learned potential only chooses the next point. Each energy is then a single point with a search for lower electronic states, magnetic ones included. The values in HSE06-D3(BJ), rev-vdW-DF2, RPBE and ωB97M-V are such single points on r²SCAN+rVV10's structures, and not those methods' own minima or saddles. RPBE has no dispersion term, so can put a state that dispersion binds, as it does a large adsorbed molecule, far too high.", "search": "Each changed surface was searched with the potential PET-MAD-S 1.6, learned from r²SCAN without spin, with D3(BJ) added, in 144 to 480 relaxations from random starts, short hot dynamics, ligands placed anew and hops of anions. Only forms in which every ligand is whole and bonded to the reacting atom, and no other metal atom has moved by over 1.6 Å, were counted. Those counts include a deeper search, from new starts and with more moves of anions, for the surface without its Hf atom and 4 F. The vacancy was also searched without the limit on moves, which gained 0.1 eV at most. Molecules' shapes and spins were searched with the learned potential OrbMol-v2. DFT relaxed the lowest one or few of each, and its own lowest is given. A lower form may exist.", "crystal": "The bulk crystal is HfF₄ in the space group C2/c, relaxed in r²SCAN+rVV10, with a 3×3×4 mesh of k-points."}, "known_errors": ["This sort missed our check against the temperatures at which chlorosilanes and TiCl₄ begin to etch fluoride powders, which tests only an order. Over 17 cases, the energy of an atom's whole removal from one flat face in r²SCAN+rVV10 put 28 of 38 like pairs (74%) in the measured order, where the mark was 75% and chance gives 50%. Those cases rest on seven slabs, and no other ligand or sort of surface was tested.", "A search with twice the effort and another seed led DFT to a form of one of the changed surfaces over 0.1 eV lower in 11 of 46 repeated cases (by up to 1.33 eV). Those repeats were made without any deeper search. On halides, slabs with 1.5 to 2.1 times the atoms changed 12 cases' energies by 0.076 eV on average (2.1% of their mean size), and by at most 0.22. VASP, on the same structures and where it found the same total moments, changed 26 cases' energies by 0.035 eV on average (1.3% of their mean size), and by at most 0.18. A finer k-mesh changed 24 cases' energies by 0.007 eV on average (0.2% of their mean size), and by at most 0.08.", "With two or more ligands on the atom, one search alone can miss a far lower form. ", "Molecules and crystals passed our check of the changes between like cases, against measured or tabulated enthalpies, which include the vibrations that these energies lack. r²SCAN+rVV10's mean errors, with their shares of the enthalpies' mean size, were 0.17 eV (5%) for 19 sublimations of halides, 0.10 eV (9%) for 13 gaseous dimers and adducts, 0.31 eV (33%) for 9 gas reactions that each exchange two to four F for Cl (half of it from InF₃ alone) and 0.33 eV (35%) for 4 reactions that form gaseous acetylacetonates. In the first two groups its values mostly lie above the enthalpies. On r²SCAN+rVV10's structures the four shares were 4, 8, 50 and 52% in HSE06-D3(BJ); 11, 10, 39 and 46% in rev-vdW-DF2; 43, 42, 41 and 53% in RPBE; 4, 5, 35 and 24% in ωB97M-V.", "Energies are electronic ones, extrapolated to no smearing, with no zero-point, thermal or entropy terms and no spin–orbit coupling. They hold for this slab and coverage, and the slab's size wasn't varied for this case.", "These are differences between minima. No barrier was calculated, nor any decomposition of the ligands, and each gas is the one written molecule, though some would condense or form larger ones."], "values": [{"quantity": "energy to take up the last ligand from its acid", "definition": "[the starting surface] + Hacnac → [the surface with 1 acnac on its Hf atom and 1 F fewer] + HF", "eV": {"r²SCAN+rVV10": -1.18, "HSE06-D3(BJ)": -1.17, "rev-vdW-DF2": -0.94, "RPBE": 0.03, "ωB97M-V": -1.25}, "agreement": "The 4 methods with dispersion agree on the sign, and span 0.31 eV, or 26% of r²SCAN+rVV10's value."}, {"quantity": "energy for the atom to leave with its ligands", "definition": "[the surface with 1 acnac on its Hf atom and 1 F fewer] → [the surface without its Hf atom and 4 F] + HfF₃(acnac)", "eV": {"r²SCAN+rVV10": 4.57, "HSE06-D3(BJ)": 4.14, "rev-vdW-DF2": 3.49, "RPBE": 0.88, "ωB97M-V": 4.63}, "agreement": "The 4 methods with dispersion agree on the sign, and span 1.14 eV, or 25% of r²SCAN+rVV10's value. RPBE, without dispersion, has the same sign as r²SCAN+rVV10."}, {"quantity": "energy for the atom to leave as its plain halide", "definition": "[the starting surface] → [the surface without its Hf atom and 4 F] + HfF₄", "eV": {"r²SCAN+rVV10": 3.65, "HSE06-D3(BJ)": 3.23, "rev-vdW-DF2": 2.69, "RPBE": 0.81, "ωB97M-V": 3.69}, "agreement": "The 4 methods with dispersion agree on the sign, and span 1.00 eV, or 27% of r²SCAN+rVV10's value. RPBE, without dispersion, has the same sign as r²SCAN+rVV10."}, {"quantity": "energy of the whole removal from this site", "definition": "[the starting surface] + Hacnac → [the surface without its Hf atom and 4 F] + HfF₃(acnac) + HF", "eV": {"r²SCAN+rVV10": 3.39, "HSE06-D3(BJ)": 2.97, "rev-vdW-DF2": 2.55, "RPBE": 0.91, "ωB97M-V": 3.38}, "agreement": "The 4 methods with dispersion agree on the sign, and span 0.84 eV, or 25% of r²SCAN+rVV10's value. RPBE, without dispersion, has the same sign as r²SCAN+rVV10."}, {"quantity": "energy of the whole removal from the bulk crystal", "definition": "[one Hf atom's share of the bulk crystal] + Hacnac → HfF₃(acnac) + HF", "eV": {"r²SCAN+rVV10": 2.47, "HSE06-D3(BJ)": 2.12, "rev-vdW-DF2": 1.83, "RPBE": 0.59, "ωB97M-V": 2.47}, "agreement": "The 4 methods with dispersion agree on the sign, and span 0.64 eV, or 26% of r²SCAN+rVV10's value. RPBE, without dispersion, has the same sign as r²SCAN+rVV10."}], "states": {"about": "All of these are r²SCAN+rVV10's, unless a key names another method. An atom's number is its place in the cell, and a bonded neighbour is any atom within about 1.3 times the sum of the covalent radii. A slab's gap and edges are those of the whole thin slab at its k-points, surface states and underside included, so they aren't the material's own. Where a molecule has no bound empty level, its LUMO is a state of its box. The dipole is the whole cell's, and is positive where its positive end is on top. Numbers differ from state to state. Positions are those of the reacting atom, its ligands and their bonded neighbours, or of the atoms around a vacancy, with the vacuum along +z.", "each": [{"state": "the starting surface", "formula": "Hf₃₂F₁₂₈", "bonded_neighbours_Å": {"Hf30": "F148 1.87, F128 2.01, F134 2.02, F117 2.02, F139 2.04, F109 2.11"}, "bonds_that_tie_it_to_the_surface_Å": {"Hf30": [2.01, 2.02, 2.02, 2.04, 2.11]}, "bader_charges_e": {"Hf30": 2.91}, "gap_eV": {"r²SCAN+rVV10": 6.05, "HSE06-D3(BJ)": 7.61}, "band_edges_from_the_vacuum_eV": {"r²SCAN+rVV10": {"highest_filled": -10.83, "lowest_empty": -4.78}, "HSE06-D3(BJ)": {"highest_filled": -11.99, "lowest_empty": -4.38}}, "dipole_e_Å": 0.0, "positions_Å": "Hf30 4.20 6.51 17.83; F109 5.38 6.00 16.17; F117 4.10 4.52 18.15; F128 5.95 7.34 18.35; F134 3.69 8.34 17.14; F139 2.76 6.08 16.46; F148 3.32 6.80 19.46"}, {"state": "the surface with 1 acnac on its Hf atom and 1 F fewer", "formula": "Hf₃₂C₅H₈NOF₁₂₇", "other_starts_relaxed_by_dft_lie_higher_by_eV": [0.0, 0.09], "bonded_neighbours_Å": {"Hf30": "O160 2.00, F128 2.07, F117 2.07, F134 2.07, F109 2.11, F139 2.13, N166 2.14"}, "bonds_that_tie_it_to_the_surface_Å": {"Hf30": [2.07, 2.07, 2.07, 2.11, 2.13]}, "ligands'_bonds_to_metal_atoms_Å": ["acnac: O160–Hf30 2.00, N166–Hf30 2.14"], "rise_from_its_starting_place_Å": 0.08, "bader_charges_e": {"Hf30": 2.85, "O160": -1.22, "N166": -1.33, "sum over the ligands": -0.44}, "gap_eV": {"r²SCAN+rVV10": 3.13, "HSE06-D3(BJ)": 4.02}, "band_edges_from_the_vacuum_eV": {"r²SCAN+rVV10": {"highest_filled": -6.79, "lowest_empty": -3.66}, "HSE06-D3(BJ)": {"highest_filled": -7.27, "lowest_empty": -3.25}}, "dipole_e_Å": 0.94, "positions_Å": "Hf30 4.23 6.51 17.91; F109 5.43 5.97 16.25; F117 3.91 4.46 17.97; F128 5.83 7.80 18.10; F134 3.55 8.33 17.20; F139 2.82 6.07 16.37; O160 5.03 5.96 19.66; C161 4.53 5.23 20.63; C162 5.51 4.41 21.38; C163 3.19 5.24 20.92; C164 2.23 6.05 20.27; C165 0.84 6.09 20.80; N166 2.52 6.75 19.18; H167 5.07 3.95 22.26; H168 5.90 3.63 20.72; H169 6.36 5.03 21.67; H170 2.85 4.65 21.76; H171 0.82 5.88 21.87; H172 0.36 7.05 20.60; H173 0.26 5.32 20.29; H174 1.75 7.35 18.89"}, {"state": "Hacnac", "formula": "C₅H₉NO", "bonded_neighbours_Å": {"H1": "N8 1.02"}, "bader_charges_e": {"H1": 0.51, "O2": -1.21, "N8": -1.28}}, {"state": "HF", "formula": "HF", "bonded_neighbours_Å": {"H1": "F2 0.92"}, "bader_charges_e": {"H1": 0.72, "F2": -0.72}}, {"state": "the surface without its Hf atom and 4 F", "formula": "Hf₃₁F₁₂₄", "other_starts_relaxed_by_dft_lie_higher_by_eV": [0.05, 0.13, 0.31], "bonded_neighbours_Å": {"F136": "Hf30 1.91", "F115": "Hf24 1.88", "Hf21": "F126 1.88, F138 1.89, F108 2.01, F109 2.11, F125 2.13, F112 2.14", "Hf24": "F115 1.88, F140 1.89, F141 2.03, F116 2.07, F121 2.11, F130 2.13", "Hf29": "F143 1.86, F129 2.03, F123 2.05, F128 2.06, F127 2.06, F137 2.08", "Hf22": "F52 2.02, F50 2.03, F112 2.04, F53 2.04, F45 2.08, F118 2.08, F111 2.09", "F126": "Hf21 1.88", "Hf25": "F139 1.88, F131 1.91, F122 2.13, F141 2.14, F117 2.15, F114 2.16, F108 2.20"}, "gap_eV": {"r²SCAN+rVV10": 5.8, "HSE06-D3(BJ)": 7.39}, "dipole_e_Å": -0.1, "positions_Å": "Hf21 -1.84 -3.47 17.81; Hf22 -2.16 -6.42 15.01; Hf24 2.93 2.53 17.92; Hf25 -0.41 0.39 17.89; Hf29 2.57 10.26 16.90; F115 2.97 4.06 19.01; F126 -1.27 -4.56 19.22; F136 2.88 6.15 16.21"}, {"state": "HfF₃(acnac)", "formula": "HfC₅H₈NOF₃", "bonded_neighbours_Å": {"Hf1": "F2 1.90, F3 1.90, F4 1.93, O5 2.07, N11 2.19"}, "bader_charges_e": {"Hf1": 2.75, "F2": -0.71, "F3": -0.71, "F4": -0.73, "O5": -1.26, "N11": -1.33}, "homo_lumo_gap_eV": {"r²SCAN+rVV10": 3.74, "HSE06-D3(BJ)": 4.53}, "positions_Å": "Hf1 10.80 9.48 9.12; F2 11.21 10.34 10.76; F3 11.92 8.00 8.69; F4 11.52 10.78 7.89; O5 9.35 8.28 9.97; C6 8.10 8.00 9.86; C7 7.56 6.99 10.81; C8 7.29 8.60 8.91; C9 7.76 9.56 7.99; C10 6.77 10.16 7.04; N11 9.02 9.97 7.96; H12 8.12 6.06 10.69; H13 7.74 7.33 11.83; H14 6.50 6.80 10.67; H15 6.25 8.32 8.86; H16 6.21 10.95 7.55; H17 7.26 10.61 6.17; H18 6.05 9.42 6.70; H19 9.18 10.66 7.23"}, {"state": "HfF₄", "formula": "HfF₄", "bonded_neighbours_Å": {"Hf1": "F5 1.89, F2 1.89, F4 1.89, F3 1.89"}, "bader_charges_e": {"Hf1": 2.78, "F5": -0.69}}]}, "run_times": ["r²SCAN+rVV10 relaxation in our DFT code, with the learned potential PET-MAD choosing the steps, 12 runs (155 to 174 atoms): 59 to 693 s each on 16 vCPUs (AMD EPYC, Intel Xeon).", "r²SCAN+rVV10 single point in our DFT code, with a search for lower electronic states, 12 runs (155 to 174 atoms): 144 to 1,199 s each on 16 vCPUs (AMD EPYC, Intel Xeon).", "search for low forms with the learned potential PET-MAD and D3(BJ), 3 runs (155 to 174 atoms): 2,223 to 5,680 s each on 16 vCPUs (AMD EPYC, Intel Xeon).", "search for low forms with the learned potential PET-MAD and D3(BJ), 3 runs (155 to 160 atoms): 2,916 to 3,122 s each on 32 vCPUs (AMD EPYC).", "rev-vdW-DF2 single point in our DFT code, with a search for lower electronic states, 4 runs (155 to 174 atoms): 68 to 178 s each on 16 vCPUs (AMD EPYC, Intel Xeon).", "RPBE single point in our DFT code, with a search for lower electronic states, 4 runs (155 to 174 atoms): 55 to 85 s each on 16 vCPUs (AMD EPYC).", "HSE06-D3(BJ) single point in our DFT code, with a search for lower electronic states, 2 runs (155 to 160 atoms): 26 to 29 s each on one H200.", "ωB97M-V single point in our DFT code, with a search for lower electronic states, 2 runs (155 to 160 atoms): 72 to 75 s each on one H200.", "HSE06-D3(BJ) single point in our DFT code, with a search for lower electronic states (174 atoms): 1,114 s on 16 vCPUs (AMD EPYC).", "a run of our DFT code that needed more memory (174 atoms): 1,572 s on 16 vCPUs (AMD EPYC).", "ωB97M-V single point in our DFT code, with a search for lower electronic states, 2 runs (155 to 174 atoms): 77 to 86 s each on one H100.", "search for a molecule's low forms with the learned potential OrbMol-v2, 4 runs (2 to 19 atoms): 16 to 68 s each on 8 vCPUs (AMD EPYC, Intel Xeon).", "r²SCAN+rVV10 relaxation of a molecule in our DFT code, with the learned potential OrbMol-v2 choosing the steps, 4 runs (2 to 19 atoms): 12 to 42 s each on 16 vCPUs (AMD EPYC, Intel Xeon).", "r²SCAN+rVV10 single point of a molecule in our DFT code, with a search for lower electronic states, 3 runs (2 to 16 atoms): 32 to 57 s each on 8 vCPUs (AMD EPYC).", "rev-vdW-DF2 single point of a molecule in our DFT code, with a search for lower electronic states, 3 runs (2 to 16 atoms): 18 to 33 s each on 8 vCPUs (AMD EPYC).", "RPBE single point of a molecule in our DFT code, with a search for lower electronic states, 3 runs (2 to 16 atoms): 9 to 18 s each on 8 vCPUs (AMD EPYC).", "HSE06-D3(BJ) single point of a molecule in our DFT code, with a search for lower electronic states, 2 runs (5 to 16 atoms): 11 to 19 s each on one H200.", "ωB97M-V single point of a molecule in our DFT code, with a search for lower electronic states (16 atoms): 20 s on one H200.", "HSE06-D3(BJ) single point of a molecule in our DFT code, with a search for lower electronic states (2 atoms): 19 s on 8 vCPUs (AMD EPYC).", "ωB97M-V single point of a molecule in our DFT code, with a search for lower electronic states (2 atoms): 66 s on 8 vCPUs (AMD EPYC).", "HSE06-D3(BJ) single point in our DFT code, with a search for lower electronic states (155 atoms): 26 s on one H100.", "r²SCAN+rVV10 single point of a molecule in our DFT code, with a search for lower electronic states (19 atoms): 57 s on 16 vCPUs (AMD EPYC).", "rev-vdW-DF2 single point of a molecule in our DFT code, with a search for lower electronic states (19 atoms): 74 s on 16 vCPUs (Intel Xeon).", "RPBE single point of a molecule in our DFT code, with a search for lower electronic states (19 atoms): 53 s on 16 vCPUs (Intel Xeon Platinum 8259CL).", "HSE06-D3(BJ) single point of a molecule in our DFT code, with a search for lower electronic states (19 atoms): 92 s on 16 vCPUs (AMD EPYC).", "ωB97M-V single point of a molecule in our DFT code, with a search for lower electronic states (19 atoms): 309 s on 16 vCPUs (AMD EPYC).", "ωB97M-V single point of a molecule in our DFT code, with a search for lower electronic states (5 atoms): 17 s on one H100.", "r²SCAN+rVV10 single point of the bulk crystal in our DFT code, with a search for lower electronic states (30 atoms): 32 s on 16 vCPUs (AMD EPYC).", "rev-vdW-DF2 single point of the bulk crystal in our DFT code, with a search for lower electronic states (30 atoms): 13 s on 16 vCPUs (AMD EPYC).", "RPBE single point of the bulk crystal in our DFT code, with a search for lower electronic states (30 atoms): 12 s on 16 vCPUs (AMD EPYC).", "HSE06-D3(BJ) single point of the bulk crystal in our DFT code, with a search for lower electronic states (30 atoms): 26 s on one H200.", "ωB97M-V single point of the bulk crystal in our DFT code, with a search for lower electronic states (30 atoms): 43 s on one H200."]}